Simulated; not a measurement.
{"material": "amorphous As₂₈Ge₂₅Se₄₇", "family": "selector and phase-change alloys", "design": {"base": "Se", "second": "Ge", "second_percent": 25, "third": "As", "third_percent": 28, "fourth": null, "fourth_percent": 0}, "nominal_atomic_percent": {"As": 28.0, "Ge": 25.0, "Se": 47.0}, "method": "A learned potential (a NEP) cooled 6 melts of about 100 atoms (starting temperature 1200 K) at 0.7 K/ps, under 0.3 GPa, and another, PET-MAD, annealed them. r²SCAN+rVV10 then relaxed each glass's atoms and volume at 0 K. The melts were cooled under a load, which was chosen to bring six trial glasses near their measured densities. So fast a quench leaves more disorder than a real glass has, and the composition may really crystallise or unmix. The cells were relaxed in r²SCAN+rVV10 at one k-point, without spin, first by VASP and then more tightly by our DFT code, which moved a cell's atoms by up to 0.10 Å. The density, the neighbours, the spectrum and HSE06's levels are our DFT code's, of the cells as it left them. The moduli, the formation energy and any dielectric constant are VASP's, of the cells as VASP had left them. A cell counts as relaxed if no force is over 0.15 eV/Å. A learned potential proposes how the ions follow a strain or a field, and directions in which it slides are pinned. That can leave one cell's modulus a fifth too high. The moduli are Voigt's averages, an upper bound. Neighbours are counted within 0.4 Å of the sum of their covalent radii but not across four-membered rings, and their means are over the atoms. The mean bond length averages each kind of bond's median. The formation energy is from the elements' crystals and molecules, whose runs had their own cutoff and k-meshes, with no correction. The electrons' responses are plain r²SCAN's. The spectrum is our DFT code's, of independent electrons on a 2×2×2 mesh, with the empty bands raised by HSE06's shift. Tauc's line is fitted where α is 100,000 to 400,000 per cm. The index is at 1550 nm, from that spectrum alone. The index leaves out the defects' absorption, below the Tauc gap or under 0.25 eV in r²SCAN. From that cut up to the foot of the range of Tauc's fit, or to 0.2 eV above the cut if that is higher, ε₂ is capped by a curve of Tauc's form, (1 − cut/E)², which is scaled to meet the spectrum there, so that ε₂ falls to zero with no step. That shape is a choice. The index's standard error holds the cut and the cap still. A nearly gapless cell's index can be a fifth from the others'. The gap between a cell's HSE06 levels is left out where its gap at Γ in r²SCAN+rVV10 is under 0.25 eV, as such a cell may have a lower state with spin. In plain r²SCAN the mean gap of the cells whose HSE06 gaps are given is 0.78 eV at Γ, but 0.70 eV on the spectrum's mesh, so a gap at Γ can overstate a cell's band gap.", "check_against_measurements": {"summary": "Against measurements on chalcogenide films and glasses, this method's mean error, and its root-mean-square error in a change, were: density 3% low and 4% (32 cases, and 1 with no value); Young's modulus 14% low and 20% (32 cases); index 7% high and 11% (18 cases); dielectric constant κ 4% high and 24% (8 cases, and 2 with no value); Tauc gap 22% low and 29% (27 cases). Over amorphous materials of all sorts, they were 1% high and 2% for 50 bond lengths, and 1% high and 13% for 53 coordination numbers. Between like materials the Tauc gap did no better than predicting no change. There were too few cases to judge dielectric constant κ. No formation energy or thermal conductivity was compared. The check didn't have the cap on the spectrum, or our DFT code's relaxation, spectra and levels, so the errors with those are untested.", "properties": {"density": {"bar": "met", "least_change_taken_as_resolved": "10%"}, "Young's modulus": {"bar": "missed, with an error in a change of 20%, against a bar of 13% and 44% for predicting no change", "least_change_taken_as_resolved": "22%"}, "refractive index": {"bar": "missed, with an error in a change of 11%, against a bar of 3.5% and 22% for predicting no change", "least_change_taken_as_resolved": "13%"}, "mean bond length": {"bar": "missed, with an error in a change of 2.7% among films, against a bar of 2% and 22% for predicting no change", "least_change_taken_as_resolved": "4%"}, "mean coordination number": {"bar": "missed, with an error in a change of 13% (15% among films), against a bar of 10% and 69% for predicting no change", "least_change_taken_as_resolved": "17%"}}, "failed": {"Tauc gap, between like materials": "an error in a change of 29%, against a bar of 9% and 24% for predicting no change"}}, "density_g_per_cm3": {"mean": 4.49, "standard_error": 0.028, "cells": 6}, "youngs_modulus_gpa": null, "refractive_index": {"mean": 2.943, "standard_error": 0.021, "cells": 6}, "static_dielectric_constant": {"mean": 11.958, "standard_error": 0.473, "cells": 3}, "tauc_gap_ev": {"mean": 1.289, "standard_error": 0.043, "cells": 6}, "mean_coordination": {"mean": 2.773, "standard_error": 0.007, "cells": 6}, "mean_bond_length_angstrom": {"mean": 2.424, "standard_error": 0.001, "cells": 6}, "formation_energy_ev_per_atom": {"mean": -0.091, "standard_error": 0.004, "cells": 6}, "reuss_lower_bound_on_youngs_modulus_gpa": null, "neighbours": {"As": {"As": {"number": 1.5, "median_distance_angstrom": 2.493}, "Ge": {"number": 0.643, "median_distance_angstrom": 2.48}, "Se": {"number": 0.845, "median_distance_angstrom": 2.416}}, "Ge": {"As": {"number": 0.72, "median_distance_angstrom": 2.48}, "Ge": {"number": 0.2, "median_distance_angstrom": 2.521}, "Se": {"number": 2.94, "median_distance_angstrom": 2.39}}, "Se": {"As": {"number": 0.504, "median_distance_angstrom": 2.416}, "Ge": {"number": 1.564, "median_distance_angstrom": 2.39}}}, "spectrum": {"note": "Near and below the gap it includes the defect states that so fast a quench leaves. There one cell's transition can dominate, and so coarse a mesh can exaggerate it.", "photon_energy_ev": [0.3, 0.8, 1.3, 1.8, 2.3, 2.8, 3.3, 3.8, 4.3], "epsilon_2": [0.0, 1.102, 0.814, 2.255, 4.405, 6.655, 8.101, 8.854, 9.649]}, "each_cells_hse06_gap_between_levels_at_gamma_ev": [null, 1.202, 1.31, 0.705, 1.446, 0.896], "hse06_shift_of_the_spectrum_ev": 0.425, "each_cells_refractive_index": [2.939, 3.017, 2.887, 2.991, 2.927, 2.893], "notes_on_the_results": {"why_null": "Values of youngs_modulus_gpa and reuss_lower_bound_on_youngs_modulus_gpa that aren't known to be sound are left out.", "remarks": ["Cell 1 gave no response to a field. As VASP had left it, its gap in r²SCAN is under 0.25 eV, which is too narrow for a finite field.", "HSE06's highest filled and lowest empty levels at Γ may be a defect's.", "HSE06's shift is how much further apart it puts the six levels on each side of the gap, on average, than r²SCAN does.", "Tauc's line is fitted to the cells' mean r²SCAN spectrum of independent electrons, raised by HSE06's shift, where α is 100,000 to 400,000 cm⁻¹.", "The cells that have a spectrum have a mean density of 4.490 g/cm³.", "The index depends on the place and the shape of its cut. With a linear ramp from 0.2 eV below the cut to 0.2 eV above it, in place of the cap, it would be 2.974."]}, "run_times": ["melt and quench on a learned NEP in LAMMPS, and an anneal on PET-MAD-S 1.6, 6 runs (100 atoms): 1,030 to 1,345 s each on 4 vCPUs (AMD EPYC).", "r²SCAN+rVV10 relaxation in our DFT code, 6 runs (100 atoms): 69 to 106 s each on 8 vCPUs (AMD EPYC).", "r²SCAN optical spectrum and HSE06 levels in our DFT code, 6 runs (100 atoms): 117 to 171 s each on 16 vCPUs (AMD EPYC, Intel Xeon)."]}